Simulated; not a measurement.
{"formula": "Zr5Ni4Al", "space_group": "P4/m", "property": "optical response and colour of a metal", "method": {"name": "r²SCAN", "program": "dft", "known_error": "In our tests on 21 metals, its reflectance near 633 nm missed the measured one by 4 percentage points in the median, but by 19 to 28 in copper, TiN and AuAl₂, and in an earlier test by 38 in VN."}, "notes": ["The spectrum is that of independent particles, without local fields or spin–orbit coupling. The free electrons' damping isn't calculated, but taken as 0.1 eV. The transitions between bands are smeared by 0.1 eV, and their lifetimes, which would smooth peaks and dips, are left out.", "A reflectance is a flat surface's at normal incidence, and the colour is that of its mirror reflection in daylight. They and ε are means over polarisations. The film is free-standing and has that mean ε, and the sunlight is AM1.5G. The sphere is far smaller than the wavelength, and a value for a range is a mean over photon energy.", "The lowest plasmon is taken as the first energy at which ε₁ rises through zero with an ε₂ under 2, or under 5 if that zero is sharp. The strongest peak of energy loss can lie far higher. Over 8 eV ε₁ often grazes zero, so the plasmon can be many eV wide, and another zero could have counted. Its energy hasn't been tested against measurement."], "caution": "The crystal's structure or ground state is in some doubt; see the notes after the results.", "values": {"unscreened_plasma_energy_of_free_electrons_eV": 2.64, "least_unscreened_plasma_energy_over_polarisations_eV": 2.2, "polarisation_of_plasmon_and_onset": "along c", "lowest_plasmon_eV": 15.55, "interband_onset_eV": null, "reflectance_percent": {"450 nm": 54, "550 nm": 54, "633 nm": 58, "650 nm": 58}, "permittivity_at_633_nm": {"ε1": -1.5, "ε2": 23}, "interband_ε2": {"0.5 eV": 66, "0.75 eV": 61, "1 eV": 54, "1.25 eV": 40, "1.5 eV": 32, "2 eV": 22, "3 eV": 18, "5 eV": 7.9}, "plasmonic_quality_−ε1/ε2_at_633_nm": 0.07, "colour_CIELAB": {"L*": 79, "a*": 2, "b*": 0, "C*": 2}, "sunlight_absorbed_by_an_opaque_piece_percent": 40, "daylight_through_a_10_nm_film_percent": 21, "width_of_hyperbolic_range_eV": 0.0, "absorption_of_a_small_sphere_in_water_um2_per_um3": {"400 to 700 nm": 13, "700 to 1350 nm": 3.9}, "mean_interband_ε2_from_800_to_2500_nm": 50}, "structure": {"cell": {"a": 7.159, "c": 3.317}, "sites": [["Zr", "1a", 0, 0, 0], ["Zr", "4k", 0.1879, 0.3522, 0.5], ["Ni", "4j", 0.1225, 0.6319, 0], ["Al", "1c", 0.5, 0.5, 0]], "relaxed_in": "r²SCAN", "starting_structure": "a calculated one from the Materials Project"}, "ground_state": {"method": "r²SCAN", "program": "dft", "energy_above_hull_meV_per_atom": 15, "magnetic_order": "none"}, "notes_on_the_results": {"notes": ["The free electrons' plasma energy is 2.64 eV (2.2 across c and 3.3 along c). The plasmon is given for light polarised along c, where the crystal conducts best. That polarisation's ε₁ first rises through zero at 0.37 eV, but with an ε₂ of 94 that is too damped to count as a plasmon. The lowest zero that is sharp, or has little loss, is the plasmon at 15.55 eV.", "Up to 8 eV, the mean ε₂ of the transitions between bands has a local peak of 66 at 0.5 eV. For light polarised along c, the ε₂ of the transitions between bands is already over 1 at 0.3 eV, the lowest energy that is looked at, so no onset is given. A clear window, in which it stays under 1 just above the plasmon, is looked for only where the plasmon lies under 5 eV.", "At 633 nm, by axis, ε is 1.2 + 24i across c and −7.0 + 21i along c. Depending on the polarisation, it reflects 56% across c and 61% along c, a contrast of 6 points by the unrounded values.", "The absorption of a small sphere of it in water has no strong, clear peak between 0.5 and 5 eV, but rises to 67 μm² per μm³ by 5 eV. The sphere's plasmon needs ε₁ near −3.5 and a small ε₂.", "From 0.91 eV to 2.52 eV, ε₁ is negative for one polarisation and positive for another, and that is the widest of several such stretches. But to count as hyperbolic it has to be larger in size than ε₂ in both, and no such range is 0.05 eV wide. Within that stretch it comes nearest at 1.06 eV, where ε is 14 + 44i across c and −22 + 64i along c.", "The remaining notes are on the crystal's structure and ground state.", "Learned potentials relaxed some other structures of this formula and put them higher, and DFT didn't calculate them, so one may still be lower."]}, "run_times": {"this_property": ["r²SCAN single point with independent-particle optics (10 atoms, 324 k-points, 96 empty bands): 46 min on 4 vCPUs (AMD EPYC)."]}}